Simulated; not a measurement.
{"material": "amorphous Zr₀.₆La₀.₄O₁.₈ on 4H-SiC", "family": "amorphous insulators on GaN and silicon carbide", "design": {"channel": "4H-SiC", "host": "Zr", "guest": "La", "share": 0.4, "nitrogen": 0}, "what": "one cell of amorphous Zr₀.₆La₀.₄O₁.₈", "formula": "La14Zr21O63", "method": "Quenched from the melt with the learned potential PET-MAD, which also gave the vibrations, and relaxed with its cell in r²SCAN (our DFT code). The gap with vibrations is from one snapshot, so its difference from the gap at rest is noisy. A gap is at Γ. It passes over one filled level for every 20 anions, and up to as many empty ones that are spread over fewer than ten atoms. The optical permittivity is from r²SCAN in VASP.", "check_against_measurements": {"summary": "Barriers for holes were compared with 18 photoemission values from three groups, mostly of simple oxides on GaN. A change of insulator within one group's values was 0.63 eV off, against 1.03 eV for predicting no change, but among the metal oxides alone it was hardly better than predicting no change. Barriers for electrons failed the same check (1.6 eV off, no better than no change), and oxynitrides, the interface's own dipole and the other properties are unchecked.", "properties": {"barrier for holes": {"bar": "missed, with an error in a change of 0.63 eV, where 0.5 was allowed and predicting no change gives 1.03", "least_change_taken_as_resolved": "0.65 eV"}}, "failed": {"barrier for electrons": "an error in a change of 1.63 eV, against a bar of 0.50 and 1.60 for predicting no change"}}, "known_limit": "Against 12 measured cases on GaN and SiC, ten of this method's conduction edges were within about 0.8 eV, as often high as low. MgO's was about 3 eV too low, and that of an oxide of Al and Ti 1.5 eV too high. So a change in the barrier for electrons between insulators was no better than predicting none.", "caveats": ["By our own rule, a cell is partly crystallised if its cations' strongest Bragg peak is over half a perfect crystal's. Glassy ones have 0.15 to 0.4 of it, and some lie between.", "The hybrid's gaps of these glasses can miss those of real films by about 2 eV either way. Silica's is 9.9 eV against a measured 8.9 (Afanas'ev and Stesmans, 2000), and MgO's barriers on GaN are 2.3 eV for holes and 0.1 for electrons, against a measured 1.2 and 2.8 (Supardan and colleagues, 2019)."], "quench_ps": 14.1, "partly_crystallised": false, "density_g_cm3": 5.639, "optical_permittivity_zz": 4.365, "gap_ev": {"r2scan": 4.047, "hse06": 5.104, "dielectric_dependent_pbe0": 5.674, "dielectric_dependent_pbe0_with_vibrations": 5.438}, "cations": {"La": {"anions_around": 7.286, "median_bond_angstrom": 2.519}, "Zr": {"anions_around": 6.048, "median_bond_angstrom": 2.121}}, "largest_force_left_ev_angstrom": 0.042, "structure_from_learned_potential": {"lattice_angstrom": [[11.306, 0.0, 0.0], [0.0, 11.306, 0.0], [0.0, 0.0, 11.306]], "sites_fractional": [["O", 0.8068, 0.5943, 0.3435], ["O", 0.4944, 0.0648, 0.3632], ["O", 0.8874, 0.7193, 0.5271], ["O", 0.9456, 0.4854, 0.6735], ["La", 0.7049, 0.4091, 0.2917], ["Zr", 0.787, 0.6487, 0.0351], ["O", 0.7565, 0.0158, 0.0043], ["La", 0.8971, 0.132, 0.8723], ["Zr", 0.4986, 0.6866, 0.0869], ["O", 0.442, 0.25, 0.5183], ["O", 0.2751, 0.3184, 0.8507], ["La", 0.9246, 0.6712, 0.7316], ["O", 0.6755, 0.8016, 0.6215], ["O", 0.4722, 0.1865, 0.7541], ["O", 0.9038, 0.9938, 0.2948], ["La", 0.4606, 0.7862, 0.5576], ["O", 0.4919, 0.6733, 0.7348], ["O", 0.0778, 0.1445, 0.1632], ["La", 0.2839, 0.7405, 0.2969], ["Zr", 0.9214, 0.3896, 0.0724], ["O", 0.9289, 0.7206, 0.1174], ["O", 0.9476, 0.5412, 0.9471], ["Zr", 0.1704, 0.1569, 0.0139], ["O", 0.739, 0.4119, 0.8149], ["Zr", 0.0924, 0.9363, 0.7998], ["Zr", 0.6148, 0.5587, 0.7923], ["Zr", 0.62, 0.2771, 0.8223], ["O", 0.5999, 0.774, 0.4005], ["La", 0.6258, 0.1361, 0.5556], ["O", 0.9139, 0.3228, 0.2396], ["O", 0.2652, 0.8855, 0.7418], ["O", 0.6694, 0.7494, 0.1228], ["O", 0.0765, 0.9923, 0.614], ["La", 0.9464, 0.9079, 0.4861], ["Zr", 0.9773, 0.6237, 0.3057], ["Zr", 0.0879, 0.6459, 0.0263], ["Zr", 0.8716, 0.1642, 0.3533], ["O", 0.2896, 0.2669, 0.114], ["Zr", 0.8108, 0.3808, 0.6291], ["O", 0.7935, 0.3093, 0.4574], ["O", 0.063, 0.518, 0.4155], ["Zr", 0.7174, 0.6655, 0.4914], ["Zr", 0.3991, 0.9453, 0.0352], ["La", 0.3935, 0.4119, 0.0022], ["Zr", 0.3489, 0.0628, 0.4744], ["O", 0.087, 0.7573, 0.8724], ["O", 0.2949, 0.0504, 0.9216], ["O", 0.5745, 0.5695, 0.9729], ["O", 0.3144, 0.8996, 0.4321], ["O", 0.2838, 0.0272, 0.143], ["O", 0.2759, 0.133, 0.6333], ["O", 0.644, 0.3111, 0.6406], ["O", 0.4919, 0.4187, 0.8039], ["O", 0.5032, 0.9578, 0.8739], ["O", 0.0565, 0.7783, 0.3391], ["Zr", 0.3814, 0.03, 0.7648], ["La", 0.692, 0.8996, 0.8024], ["O", 0.3733, 0.4632, 0.5936], ["O", 0.7215, 0.5571, 0.6347], ["Zr", 0.3563, 0.3113, 0.6878], ["O", 0.2161, 0.5465, 0.947], ["O", 0.4715, 0.9887, 0.6063], ["O", 0.5571, 0.2639, 0.9951], ["O", 0.0479, 0.516, 0.1662], ["O", 0.0579, 0.0009, 0.9714], ["O", 0.3924, 0.7726, 0.974], ["O", 0.7071, 0.1193, 0.7772], ["O", 0.8053, 0.2617, 0.0083], ["O", 0.4964, 0.3158, 0.2729], ["O", 0.7985, 0.0604, 0.484], ["O", 0.0441, 0.2935, 0.9762], ["O", 0.9145, 0.9096, 0.7701], ["O", 0.9307, 0.2487, 0.6871], ["O", 0.7501, 0.6906, 0.8616], ["O", 0.277, 0.1678, 0.3488], ["O", 0.3991, 0.5797, 0.1728], ["La", 0.1313, 0.3155, 0.2903], ["Zr", 0.4037, 0.1637, 0.2242], ["O", 0.5216, 0.0548, 0.1209], ["O", 0.0314, 0.1864, 0.4413], ["O", 0.7183, 0.1696, 0.2462], ["O", 0.1748, 0.3423, 0.6207], ["La", 0.046, 0.9315, 0.165], ["O", 0.5869, 0.5147, 0.4263], ["Zr", 0.4431, 0.4047, 0.4293], ["La", 0.6274, 0.9171, 0.2648], ["Zr", 0.0863, 0.1736, 0.6183], ["La", 0.2938, 0.6874, 0.8054], ["O", 0.7757, 0.4918, 0.1122], ["O", 0.1744, 0.7634, 0.1237], ["O", 0.452, 0.8376, 0.188], ["O", 0.0977, 0.128, 0.799], ["La", 0.0905, 0.4137, 0.8081], ["O", 0.2993, 0.6626, 0.4862], ["O", 0.1531, 0.5893, 0.6906], ["Zr", 0.6781, 0.1518, 0.0759], ["Zr", 0.2026, 0.5214, 0.532], ["O", 0.2793, 0.4344, 0.3767]]}, "structure_after_r2scan": {"lattice_angstrom": [[11.286, -0.063, -0.208], [-0.063, 11.162, -0.201], [-0.208, -0.201, 11.387]], "sites_fractional": [["O", 0.8039, 0.5934, 0.342], ["O", 0.496, 0.0684, 0.3689], ["O", 0.8911, 0.7202, 0.5256], ["O", 0.9461, 0.4846, 0.678], ["La", 0.6997, 0.4074, 0.2865], ["Zr", 0.7811, 0.649, 0.0344], ["O", 0.7604, 0.007, 0.9953], ["La", 0.8988, 0.1259, 0.8656], ["Zr", 0.5054, 0.6919, 0.0943], ["O", 0.4412, 0.2498, 0.5254], ["O", 0.2784, 0.3197, 0.8491], ["La", 0.9234, 0.6785, 0.7292], ["O", 0.6829, 0.8019, 0.6225], ["O", 0.4744, 0.1894, 0.7611], ["O", 0.8892, 0.9892, 0.2827], ["La", 0.4604, 0.7847, 0.5566], ["O", 0.4999, 0.6871, 0.7383], ["O", 0.0771, 0.1418, 0.1642], ["La", 0.2848, 0.7358, 0.2948], ["Zr", 0.9179, 0.3882, 0.0697], ["O", 0.9307, 0.7221, 0.1125], ["O", 0.9488, 0.5345, 0.9488], ["Zr", 0.1701, 0.1521, 0.0197], ["O", 0.7431, 0.424, 0.8186], ["Zr", 0.1025, 0.9379, 0.7993], ["Zr", 0.6188, 0.5645, 0.7905], ["Zr", 0.629, 0.2844, 0.8314], ["O", 0.6024, 0.7782, 0.4024], ["La", 0.6275, 0.1319, 0.5642], ["O", 0.91, 0.32, 0.2363], ["O", 0.2694, 0.8787, 0.7336], ["O", 0.6771, 0.7576, 0.1307], ["O", 0.0781, 0.9878, 0.6117], ["La", 0.9451, 0.9081, 0.4782], ["Zr", 0.9747, 0.6185, 0.3049], ["Zr", 0.0888, 0.6452, 0.0232], ["Zr", 0.8637, 0.1631, 0.3489], ["O", 0.2897, 0.2719, 0.1195], ["Zr", 0.8091, 0.3827, 0.6276], ["O", 0.786, 0.3049, 0.4556], ["O", 0.0612, 0.5127, 0.4138], ["Zr", 0.7164, 0.6659, 0.4901], ["Zr", 0.3969, 0.9424, 0.0352], ["La", 0.3941, 0.4115, 0.0067], ["Zr", 0.3497, 0.0657, 0.4758], ["O", 0.0929, 0.7591, 0.8748], ["O", 0.2798, 0.0336, 0.9144], ["O", 0.5881, 0.583, 0.9737], ["O", 0.3185, 0.8991, 0.4268], ["O", 0.2856, 0.0361, 0.1362], ["O", 0.2762, 0.1313, 0.6351], ["O", 0.644, 0.3144, 0.6484], ["O", 0.4959, 0.4237, 0.8093], ["O", 0.5012, 0.9647, 0.8843], ["O", 0.053, 0.7772, 0.3363], ["Zr", 0.3819, 0.0324, 0.7676], ["La", 0.6858, 0.896, 0.8054], ["O", 0.3763, 0.469, 0.6007], ["O", 0.7244, 0.5605, 0.6354], ["Zr", 0.3605, 0.3142, 0.6913], ["O", 0.2165, 0.5462, 0.9484], ["O", 0.4718, 0.988, 0.6124], ["O", 0.555, 0.2649, 0.9957], ["O", 0.0495, 0.5152, 0.1668], ["O", 0.0538, 0.0038, 0.9688], ["O", 0.3956, 0.767, 0.9756], ["O", 0.7025, 0.1187, 0.7764], ["O", 0.7941, 0.2605, 0.9929], ["O", 0.4974, 0.3184, 0.2822], ["O", 0.7763, 0.0482, 0.4593], ["O", 0.041, 0.2886, 0.979], ["O", 0.9216, 0.9116, 0.7676], ["O", 0.927, 0.2457, 0.6818], ["O", 0.7554, 0.6959, 0.8618], ["O", 0.2771, 0.1656, 0.3496], ["O", 0.4102, 0.5762, 0.1709], ["La", 0.1292, 0.3133, 0.291], ["Zr", 0.4045, 0.1636, 0.2293], ["O", 0.5212, 0.0559, 0.1246], ["O", 0.0243, 0.1735, 0.4412], ["O", 0.7154, 0.171, 0.2328], ["O", 0.1765, 0.3407, 0.6189], ["La", 0.0294, 0.9262, 0.1556], ["O", 0.5884, 0.5185, 0.431], ["Zr", 0.4457, 0.406, 0.4388], ["La", 0.6378, 0.9295, 0.2776], ["Zr", 0.0857, 0.1714, 0.6179], ["La", 0.2975, 0.6842, 0.8041], ["O", 0.7763, 0.4921, 0.113], ["O", 0.1757, 0.7684, 0.1256], ["O", 0.4504, 0.8415, 0.1896], ["O", 0.0978, 0.1307, 0.7958], ["La", 0.0895, 0.4096, 0.8105], ["O", 0.2943, 0.6635, 0.4886], ["O", 0.1518, 0.5877, 0.6903], ["Zr", 0.6745, 0.1421, 0.0639], ["Zr", 0.2016, 0.5202, 0.5339], ["O", 0.2823, 0.4335, 0.3802]]}, "run_times": ["r²SCAN and HSE06 on the channel's crystal in our DFT code (8 atoms): 8 s on 16 vCPUs (Intel Xeon).", "melt, quench and vibrations of the glass with PET-MAD, 6 runs (98 atoms): 708 to 824 s each on 4 vCPUs (Intel Xeon).", "r²SCAN relaxation of the glass in our DFT code, 6 runs (98 atoms): 171 to 575 s each on 16 vCPUs (AMD EPYC, Intel Xeon).", "levels of the glass in our DFT code, once with HSE06 and twice with dielectric-dependent PBE0, 6 runs (98 atoms): 228 to 655 s each on 16 vCPUs (AMD EPYC, Intel Xeon).", "melt and quench of the insulator on the channel with PET-MAD, 10 runs (264 atoms): 889 to 1,684 s each on 16 vCPUs (AMD EPYC, Intel Xeon).", "r²SCAN relaxation of the stack in our DFT code, 10 runs (360 atoms): 170 to 428 s each on 16 vCPUs (AMD EPYC, Intel Xeon)."]}